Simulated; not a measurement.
{"formula": "BaLaCuTe2S", "space_group": "Cmcm", "property": "band gap", "method": {"name": "HSE06, without phonons or spin–orbit coupling, but for the values that name the coupling", "program": "dft", "known_error": "In our tests on 80 compounds of Cu or Ag, HSE06 missed the measured gap by 0.35 eV on average, and was usually too narrow."}, "notes": ["HSE06's band edges were sought on its k-mesh, at points where the ground state's bands lie at or near their edges, and where its own levels pointed to a narrower gap. So a place that symmetry doesn't fix is usually taken from those bands, and is only rough.", "The change that spin–orbit coupling makes to the gap is from HSE06 made self-consistent with it.", "Coordinates of k are in the reciprocal axes of the conventional cell."], "values": {"band_gap_eV": 1.36, "gap_type": "indirect", "valence_top_at": "Γ", "conduction_bottom_at": "zone-boundary point k = (0, 1, 0)", "least_direct_gap_eV": 1.85, "least_direct_gap_at": "near k = (0, 0.8, 0)", "band_gap_with_spin_orbit_eV": 1.16, "least_direct_gap_with_spin_orbit_eV": 1.72}, "structure": {"cell": {"a": 4.382, "b": 14.683, "c": 10.999}, "sites": [["Ba", "4c", 0, 0.2811, 0.25], ["La", "4a", 0, 0, 0], ["Cu", "4c", 0, 0.5289, 0.25], ["Te", "8f", 0, 0.3527, 0.5702], ["S", "4c", 0, 0.9428, 0.25]], "relaxed_in": "r²SCAN+rVV10", "starting_structure": "a calculated one from the Open Quantum Materials Database"}, "ground_state": {"method": "r²SCAN+rVV10", "program": "dft", "energy_above_hull_meV_per_atom": 43, "band_gap_eV": 0.94, "band_gap_with_spin_orbit_eV": 0.84, "magnetic_order": "none"}, "run_times": {"this_property": ["HSE06 single point with band energies, 2 runs (12 atoms): 18 s (12 k-points, bands at 1 k-point) and 44 s (48 k-points, bands at 2 k-points) on 16 vCPUs (AMD EPYC).", "HSE06 single point (12 atoms, 48 k-points): 3.8 min on 16 vCPUs (AMD EPYC).", "HSE06+SOC single point with band energies (12 atoms, 12 k-points, bands at 1 k-point): 40 s on 32 vCPUs (AMD EPYC).", "Together these used 99 vCPU-minutes."]}}